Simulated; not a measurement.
{"formula": "PtTeSe4", "space_group": "C2/m", "property": "point defect", "of": {"defect": "interstitial Pt"}, "method": {"name": "DD-RSH-CAM supercell at one k-point, with the atoms held where r²SCAN+rVV10 left them after a search in PBEsol, and corrected for its size", "program": "VASP 6.6.1, with our DFT code for the band gap and the permittivities, and pydefect 0.10.1 for the correction"}, "notes": ["Where Pt has a partly filled d or f shell, its levels are less sure, since its structures and spins come from semilocal functionals, and a hybrid too can misplace such a shell.", "Each charge's spin was chosen at a k-point that splits degenerate levels, and in PBEsol unless another came close there, so a higher one may be the true one. Only its likeliest places were calculated, so a lower one may have been missed. Only the nearest neighbours are listed, so longer bonds may be left out.", "The remaining notes are on the crystal's structure and ground state.", "Without spin–orbit coupling, a narrow gap in r²SCAN+rVV10 of a compound of Sb, Te, Hg or Tl can be too wide as well as too narrow."], "caution": "Some of these results are doubtful; see the notes after them.", "structure": {"cell": {"a": 12.075, "b": 3.797, "c": 6.588, "beta": 101.02}, "sites": [["Pt", "2a", 0, 0, 0], ["Te", "2d", 0, 0.5, 0.5], ["Se", "4i", 0.1329, 0, 0.3474], ["Se", "4i", 0.3791, 0, 0.0923]], "relaxed_in": "r²SCAN+rVV10", "starting_structure": "a calculated one from the Open Quantum Materials Database"}, "values": {"host_band_gap_eV": 0.32, "stable_charges": null, "transition_levels": [{"charges": "+2/+1", "above_valence_band_eV": null, "below_conduction_band_eV": null}, {"charges": "+1/0", "above_valence_band_eV": null, "below_conduction_band_eV": null}]}, "ground_state": {"method": "r²SCAN+rVV10", "program": "our DFT code", "energy_above_hull_meV_per_atom": 63, "magnetic_order": "none"}, "notes_on_the_results": {"notes": ["Charges from +4 to +2 were calculated, in a supercell of 48 atoms whose images lie 10.1 Å apart. There, at one mean-value k-point, away from Γ, VASP relaxed six defect structures with PBEsol, and then, with r²SCAN+rVV10, the best at each charge that the defect held. A relaxation stops, often at its first step in the second functional, once it is predicted to gain under 4 meV more in the first or 8 meV in the second, and that gain is counted. One that runs out of steps may have up to 50 meV left. The size correction (after Kumagai and Oba) uses a static permittivity of 13 to 63 by axis, from our DFT code's perturbation theory with r²SCAN. That functional gives this crystal a direct gap of only 0.40 eV, so the permittivity is a rough one, from a coarse k-mesh that avoids the points of high symmetry.", "VASP then ran DD-RSH-CAM on one of the defect's structures and on the perfect cell, with the atoms held. Those are the states that were stable in r²SCAN or might become so, with any other spin that lay lowest in PBEsol but that neither of the two could hold, and the hybrid hasn't tested any other charge. The valence-band top is the perfect cell's highest level, moved by r²SCAN's step from its k-point to the true top, and the gap of 0.3 eV is DD-RSH-CAM's by our DFT code. These values leave out spin–orbit coupling, which widens the ground state's gap by 0.02 eV. DD-RSH-CAM's share of exact exchange falls from 100% at short range to 5% at long range, which is the inverse of the crystal's electronic permittivity, and is half way between at 0.4 Å. Where a band edge is made of d levels whose shell isn't full, DD-RSH-CAM's gap can be far too wide: by 1 to 3 eV in the monoxides from MnO to NiO (Liu et al., 2020, J. Phys.: Condens. Matter 32, 015502). In our tests it is 0.7 eV too wide in TiO₂, whose shell is empty, and in LiCoO₂, whose cobalt has no moment, it is 6.5 eV where HSE06 gives 4.2.", "As the Fermi level rises through the gap, the defect's charge seems to go from +2 to +1, then 0. (+2/+1) isn't settled: at a charge of +1, not every starting structure settled in the search for a distortion that traps its electron. (+1/0) isn't settled: at a charge of +1, not every starting structure settled in the search for a distortion that traps its electron. It isn't known whether the defect can turn negative.", "Counting from the valence-band top, the study from r²SCAN+rVV10's energies, in HSE06's gap of 0.4 eV, has (+2/+1) not settled; (+1/0) not settled. Not all of that study's levels are settled.", "At a charge of +2, it has 6 Se at 2.48 to 2.76 Å.", "The remaining notes are on the crystal's structure and ground state.", "The crystal's relaxation began in space group P-1 with 6 atoms in the primitive cell, and ended within 0.03 Å of the higher symmetry of space group C2/m."], "on_the_method": {"known_error": "This sort of defect wasn't checked systematically, but donors' levels deeper than 0.1 eV were 0.4 eV from measured ones on average, and anion vacancies' 0.2 eV."}}, "run_times": {"this_property": ["Our DFT code, r²SCAN DFPT permittivity and Born charges with their ground state, 2 runs (6 atoms): 91 s (72 k-points) and 16 min (288 k-points, 2,160-point k-mesh for the field's response in a reduced basis, 5,376-point k-mesh for the sum of the electric susceptibility) on 16 vCPUs.", "Our DFT code, RPA@r²SCAN dielectric matrix at one q-point with its ground state (6 atoms, 4 k-points, 1,331 empty bands, 150 eV screening cutoff): 26 s on 16 vCPUs (Intel Xeon).", "Our DFT code, DD-RSH-CAM single point, 2 runs (6 atoms, 112 k-points): 98 s to 2.3 min each on 16 vCPUs.", "Our DFT code, DD-RSH-CAM's screened stand-in single point with band energies, 3 runs (6 atoms, 112 k-points): from 3.1 min (bands at 9 k-points) to 4.9 min (bands at 15 k-points) on 16 vCPUs (Intel Xeon), summing to 12 min.", "Our DFT code, r²SCAN single point, 2 runs (6 atoms): 6 s (72 k-points) and 15 s (288 k-points) on 4 vCPUs (AMD EPYC).", "Our DFT code, r²SCAN single point with band energies (6 atoms, 160 k-points, bands at 390 k-points): 10 s on 16 vCPUs (AMD EPYC).", "Our DFT code, r²SCAN single point with band energies, 2 runs (6 atoms, 160 k-points): 14 s (bands at 91 k-points) and 14 s (bands at 90 k-points) on 4 vCPUs (AMD EPYC).", "Our DFT code, HSE06 single point with band energies, 3 runs (6 atoms, 112 k-points): from 3.0 min (bands at 9 k-points) to 4.0 min (bands at 14 k-points) on 16 vCPUs (AMD EPYC), summing to 10 min.", "Our DFT code, HSE06 single point (6 atoms, 112 k-points): 87 s on 16 vCPUs (AMD EPYC).", "Our DFT code, r²SCAN single point with band energies (6 atoms, 128 k-points, bands at 4 k-points): 10 s on 4 vCPUs (AMD EPYC).", "Our DFT code, r²SCAN DFPT Γ-point phonons with their ground state (6 atoms, 72 k-points): 4.5 min on 16 vCPUs (AMD EPYC).", "pydefect, finite-size charge corrections, 8 runs: 2 to 4 s each on 4 vCPUs, summing to 22 s.", "Its runs, timed or not, include those on the perfect crystal, and the semilocal search for the defect's structures."]}}